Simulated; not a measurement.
{"formula": "Ca3CrN3", "space_group": "P6_3/m", "property": "electric field gradients and quadrupole couplings", "method": {"name": "r²SCAN", "program": "dft", "known_error": "In our tests on 74 crystals, 83 quadrupole couplings of various elements lay typically 10% from the measured ones, and within 25% four times in five, though small ones can be far off."}, "notes": ["The gradients are for atoms at rest. Vzz is the tensor's principal value of largest size. A coupling is the size of eQVzz/h, for the isotope's tabulated quadrupole moment Q (Stone, IAEA, INDC(NDS)-0833, 2021)."], "caution": "Some of these results are doubtful; see the notes after them.", "values": {"sites": {"Ca": {"Vzz_1e21_V_per_m2": 2.29, "asymmetry": 0.24, "isotope": "43Ca", "quadrupole_coupling_size_MHz": 2.26, "highest_NQR_line_MHz": 0.482}, "Cr": {"Vzz_1e21_V_per_m2": 13.7, "asymmetry": 0.0, "isotope": "53Cr", "quadrupole_coupling_size_MHz": 49.7, "highest_NQR_line_MHz": 24.8}, "N": {"Vzz_1e21_V_per_m2": 3.61, "asymmetry": 0.48, "Vzz_axis": "along c", "isotope": "14N", "quadrupole_coupling_size_MHz": 1.79, "highest_NQR_line_MHz": 1.55}}}, "structure": {"cell": {"a": 7.31, "c": 4.924}, "sites": [["Ca", "6h", 0.3535, 0.085, 0.25], ["Cr", "2c", "1/3", "2/3", 0.25], ["N", "6h", 0.1111, 0.6902, 0.25]], "relaxed_in": "r²SCAN", "starting_structure": "a guess, made by putting other elements into another crystal's structure, and relaxing or resizing it with learned potentials"}, "ground_state": {"method": "r²SCAN", "program": "dft", "energy_above_hull_meV_per_atom": 31, "magnetic_order": "none"}, "notes_on_the_results": {"notes": ["By Löwdin's projections, N's p orbital along the axis of Vzz holds 1.30 electrons, and the two across it 1.43 each on average. These counts move charge from anions to cations, so they compare only between sites with like neighbours, and to about 0.03 electron. In our tests an imbalance of under 0.2 electron followed the gradient poorly.", "At Ca and Cr, a coarser mesh of k-points may change the gradient by up to a quarter, or by 0.04 × 10²¹ V/m² where it is small.", "The remaining notes are on the crystal's structure and ground state.", "The crystal lies 31 meV per atom above another structure of this formula, a measured one (COD 1005045) in space group Cmcm."]}, "run_times": {"this_property": ["r²SCAN single point with electric field gradients, 2 runs (14 atoms): 4 s (490 k-points) and 6 s (975 k-points) on 16 vCPUs (AMD EPYC).", "r²SCAN single point (14 atoms, 490 k-points): 9 s on 16 vCPUs (AMD EPYC).", "Together these used 5.1 vCPU-minutes."]}}